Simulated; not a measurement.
{"formula": "CdCr2O4", "space_group": "Fd-3m", "property": "relaxed structure and ground state", "method": {"name": "PBE0", "program": "dft", "in_general": "The crystal is relaxed with density functional theory in a plane-wave PAW code, using PBE0, a hybrid functional with a quarter of exact exchange, with spin. DFT starts from a learned potential's guess (PET-MAD or PET-OMat) where that lies near the starting structure, and from the starting structure too where the guess goes far. A few collinear magnetic orders are tried wherever a moment survives, and the relaxation keeps the starting symmetry unless such an order lowers it. All this is at 0 K, for perfectly ordered crystals, without zero-point energy, spin–orbit coupling, a Hubbard U or long-range dispersion forces. Here r²SCAN relaxes each crystal first and searches its magnetic orders. PBE0 then relaxes it again on a coarser k-mesh, and its energy is corrected to the usual mesh by the change that r²SCAN shows between the two. In HSE06, where we tested it, that leaves an error of about 2 meV per atom in an insulator, and up to 20 in a metal. Where both functionals give a crystal no moments and a gap of over 0.15 eV, and r²SCAN shows that the coarser mesh displaces its structure, that is corrected in the same way."}, "structure": {"origin_choice": 2, "cell": {"a": 8.597}, "sites": [["Cd", "8a", 0.125, 0.125, 0.125], ["Cr", "16d", 0.5, 0.5, 0.5], ["O", "32e", 0.2686, 0.2686, 0.2686]], "relaxed_in": "PBE0", "starting_structure": "a measured one from the Crystallography Open Database", "before_relaxation": {"space_group": "Fd-3m", "origin_choice": 2, "cell": {"a": 8.596}, "sites": [["Cd", "8a", 0.125, 0.125, 0.125], ["Cr", "16d", 0.5, 0.5, 0.5], ["O", "32e", 0.2646, 0.2646, 0.2646]]}}, "values": {"volume_Å3_per_atom": 11.35, "density_g_per_cm3": 5.86, "formation_energy_eV_per_atom": -2.053, "band_gap_eV": 4.7, "least_direct_gap_eV": 4.93, "magnetic_order": "antiferromagnetic", "net_spin_moment_μB_per_formula_unit": 0.0, "largest_atomic_spin_moment_μB": 2.49}, "measured": ["Measured at an unlisted temperature: a = 8.596 Å (Raccah et al., Journal of Applied Physics, 1966; COD 9012052). The relaxed volume is the same. In the measured cell, the relaxed fractional coordinates put every atom within 0.06 Å of its measured place."], "notes_on_the_results": {"notes": ["Relaxed CdCr₂O₄: space group Fd-3m, 14 atoms in the primitive cell, 11.35 Å³ per atom, 5.86 g/cm³", "Neighbours: Cd has 4 O at 2.14 Å [CdO₄ tetrahedron]. Cr has 6 O at 2.00 Å [CrO₆ octahedron, angles 80 to 100°]. O has 3 Cr at 2.00 Å and 1 Cd at 2.14 Å. The shortest Cr–Cr distance is 3.04 Å, Cd–Cr 3.56 Å and Cd–Cd 3.72 Å.", "Formation energy: −2.053 eV per atom, from hcp Cd (space group P6_3/mmc), antiferromagnetic bcc Cr (space group Im-3m) and O₂ molecules.", "Magnetism: antiferromagnetic, with no net moment. Spins are opposed in 1/3 of the Cr–Cr pairs at 3.04 Å. The spins form (100) layers 2.1 Å apart, two up and two down. The moments within atomic spheres, whose radii are about 0.4 of each atom's shortest bond and so grow with it, are Cr ±2.49 μB. r²SCAN searched the magnetic orders from six collinear starts, and its best with opposed spins was then relaxed in PBE0, as were parallel spins. In PBE0 it lies 2.2 meV per Cr below them. In r²SCAN itself, the best order with opposed spins lies 1.6 meV per Cr below parallel spins.", "This order strains the crystal by up to 0.3% and shifts atoms by up to 0.01 Å, which is averaged out in the structure above.", "r²SCAN had relaxed the crystal to 11.40 Å³ per atom.", "Band gap (PBE0): 4.70 eV, indirect. The least direct gap is 4.93 eV. That is in the zone of the magnetic cell, which is twice as large as the crystal's primitive cell and folds its bands. On this structure r²SCAN's gap is 2.25 eV, and its least direct gap is 2.35 eV."]}, "run_times": {"this_calculation": ["r²SCAN single point, 12 runs: from 7 s (14 atoms, 4×4×4 k-mesh, light settings) to 58 s (28 atoms, 32 k-points, spin-polarised) on 4 vCPUs (Intel Xeon), summing to 6.4 min.", "r²SCAN single point, 2 runs (28 atoms, 108 k-points, spin-polarised): 24 to 25 s each on 16 vCPUs (AMD EPYC).", "r²SCAN relaxation (14 atoms, 4×4×4 k-mesh, spin-polarised, 5 steps): 55 s on 4 vCPUs (Intel Xeon).", "r²SCAN relaxation, 2 runs (spin-polarised): 21 s (14 atoms, 4×4×4 k-mesh, 4 steps) and 47 s (28 atoms, 36 k-points, 5 steps) on 16 vCPUs (AMD EPYC).", "PBE0 single point, 2 runs (28 atoms, 32 k-points, spin-polarised): 1.9 to 2.8 min each on 32 vCPUs.", "PBE0 single point, 3 runs (spin-polarised): from 38 s (14 atoms, 4×4×4 k-mesh) to 2.7 min (28 atoms, 32 k-points) on 16 vCPUs (AMD EPYC), summing to 4.2 min.", "PBEsol+U single point, 2 runs (spin-polarised): 6 s (14 atoms, 16 k-points) and 20 s (28 atoms, 8 k-points) on 4 vCPUs (Intel Xeon).", "PBE0 relaxation (28 atoms, 32 k-points, spin-polarised, 4 steps): 9.7 min on 32 vCPUs (AMD EPYC).", "PBE0 relaxation (14 atoms, 4×4×4 k-mesh, spin-polarised, 4 steps): 98 s on 16 vCPUs (AMD EPYC).", "r²SCAN single point with band energies, 3 runs (28 atoms, 108 k-points, spin-polarised): from 59 s (bands at 12 k-points) to 1.9 min (bands at 45 k-points) on 16 vCPUs, summing to 4.0 min.", "Together these used 11 vCPU-hours."]}}